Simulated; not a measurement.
{"formula": "BaYAgF6", "space_group": "P-31c", "property": "infrared spectrum", "method": {"name": "r²SCAN, from the harmonic vibrations at Γ and the Born charges", "program": "dft", "known_error": "In our tests of r²SCAN on 200 measured infrared and Raman lines of 41 crystals, half of the frequencies were within 1.6% and nine in ten within 7%, soft ones worst, but no intensity was compared with a measurement."}, "notes": ["By symmetry, the optical modes are 3A1g + 8Eg, seen in Raman spectra alone; 5A2u + 9Eu, seen in infrared spectra alone; and 4A1u + 5A2g, seen in neither.", "Only a few kinds of bond are examined in naming a mode's motion, so it may also stretch others.", "The lines are at their harmonic, transverse frequencies. Stability away from Γ wasn't calculated. Intensities are areas, averaged over directions and for a mole of the formula as it's written. A relative one has the largest as 100, and is null where symmetry forbids the line. Brackets give the direction of the field that is absorbed. Only the main shares of the kinetic energy are given.", "The remaining notes are on the crystal's structure and ground state.", "r²SCAN puts Cu's and Ag's filled d levels too high, so such a compound's gap is typically 1 to 2 eV too narrow, and can close."], "caution": "Some of these results are doubtful; see the notes after them.", "values": {"infrared_active_lines": 14, "strongest_line_cm-1": 370, "its_intensity_km_per_mol": 783, "total_intensity_km_per_mol": 2224, "highest_polar_longitudinal_frequency_cm-1": 459, "lines": [{"frequency_cm-1": 30, "symmetry": "A2u (∥ c)", "relative_intensity": 5, "raman_active": false, "kinetic_energy": "F 57%, Ag 25%"}, {"frequency_cm-1": 40, "symmetry": "A2g", "relative_intensity": null, "raman_active": false, "kinetic_energy": "Ag 89%"}, {"frequency_cm-1": 45, "symmetry": "Eu (⊥ c)", "relative_intensity": 1, "raman_active": false, "kinetic_energy": "F 87%", "motion": "turns YF₆ groups"}, {"frequency_cm-1": 58, "symmetry": "Eg", "relative_intensity": null, "raman_active": true, "kinetic_energy": "Ag 52%, F 31%, Y 17%"}, {"frequency_cm-1": 62, "symmetry": "A2u (∥ c)", "relative_intensity": 3, "raman_active": false, "kinetic_energy": "Ag 45%, Ba 30%, F 19%"}, {"frequency_cm-1": 64, "symmetry": "A2g", "relative_intensity": null, "raman_active": false, "kinetic_energy": "F 58%, Y 38%", "motion": "shifts YF₆ groups"}, {"frequency_cm-1": 72, "symmetry": "Eg", "relative_intensity": null, "raman_active": true, "kinetic_energy": "F 84%", "motion": "turns YF₆ groups"}, {"frequency_cm-1": 73, "symmetry": "Eu (⊥ c)", "relative_intensity": 2, "raman_active": false, "kinetic_energy": "Ba 63%, Ag 19%, F 16%"}, {"frequency_cm-1": 97, "symmetry": "Eu (⊥ c)", "relative_intensity": 12, "raman_active": false, "kinetic_energy": "F 49%, Ba 48%"}, {"frequency_cm-1": 110, "symmetry": "Eu (⊥ c)", "relative_intensity": 4, "raman_active": false, "kinetic_energy": "Ag 40%, F 38%, Ba 22%"}, {"frequency_cm-1": 111, "symmetry": "A1u", "relative_intensity": null, "raman_active": false, "kinetic_energy": "Ba 92%"}, {"frequency_cm-1": 120, "symmetry": "Eg", "relative_intensity": null, "raman_active": true, "kinetic_energy": "F 79%, Ag 21%", "motion": "bends YF₆ groups"}, {"frequency_cm-1": 148, "symmetry": "Eg", "relative_intensity": null, "raman_active": true, "kinetic_energy": "F 45%, Y 42%"}, {"frequency_cm-1": 150, "symmetry": "A1u", "relative_intensity": null, "raman_active": false, "kinetic_energy": "F 99%", "motion": "bends YF₆ groups"}, {"frequency_cm-1": 156, "symmetry": "Eu (⊥ c)", "relative_intensity": 3, "raman_active": false, "kinetic_energy": "Y 37%, F 31%, Ba 22%"}, {"frequency_cm-1": 173, "symmetry": "A2u (∥ c)", "relative_intensity": 0, "raman_active": false, "kinetic_energy": "Y 36%, F 33%, Ba 28%"}, {"frequency_cm-1": 174, "symmetry": "Eu (⊥ c)", "relative_intensity": 25, "raman_active": false, "kinetic_energy": "F 93%", "motion": "bends YF₆ groups"}, {"frequency_cm-1": 176, "symmetry": "A2g", "relative_intensity": null, "raman_active": false, "kinetic_energy": "F 66%, Y 33%"}, {"frequency_cm-1": 176, "symmetry": "A1g", "relative_intensity": null, "raman_active": true, "kinetic_energy": "F 100%", "motion": "bends YF₆ groups"}, {"frequency_cm-1": 183, "symmetry": "Eg", "relative_intensity": null, "raman_active": true, "kinetic_energy": "F 94%", "motion": "bends YF₆ groups"}, {"frequency_cm-1": 194, "symmetry": "A2u (∥ c)", "relative_intensity": 23, "raman_active": false, "kinetic_energy": "F 92%"}, {"frequency_cm-1": 218, "symmetry": "A2g", "relative_intensity": null, "raman_active": false, "kinetic_energy": "F 95%"}, {"frequency_cm-1": 228, "symmetry": "Eu (⊥ c)", "relative_intensity": 46, "raman_active": false, "kinetic_energy": "F 86%", "motion": "bends YF₆ groups"}, {"frequency_cm-1": 233, "symmetry": "Eg", "relative_intensity": null, "raman_active": true, "kinetic_energy": "F 91%", "motion": "bends YF₆ groups"}, {"frequency_cm-1": 279, "symmetry": "A1g", "relative_intensity": null, "raman_active": true, "kinetic_energy": "F 100%", "motion": "bends YF₆ groups"}, {"frequency_cm-1": 289, "symmetry": "A1u", "relative_intensity": null, "raman_active": false, "kinetic_energy": "F 94%", "motion": "bends YF₆ groups"}, {"frequency_cm-1": 357, "symmetry": "Eu (⊥ c)", "relative_intensity": 5, "raman_active": false, "kinetic_energy": "F 100%", "motion": "stretches Y–F antisymmetrically"}, {"frequency_cm-1": 365, "symmetry": "Eg", "relative_intensity": null, "raman_active": true, "kinetic_energy": "F 100%", "motion": "stretches Y–F antisymmetrically"}, {"frequency_cm-1": 366, "symmetry": "A2u (∥ c)", "relative_intensity": 55, "raman_active": false, "kinetic_energy": "F 74%, Y 26%", "motion": "stretches Y–F antisymmetrically"}, {"frequency_cm-1": 370, "symmetry": "Eu (⊥ c)", "relative_intensity": 100, "raman_active": false, "kinetic_energy": "F 75%, Y 25%", "motion": "stretches Y–F antisymmetrically"}, {"frequency_cm-1": 378, "symmetry": "Eg", "relative_intensity": null, "raman_active": true, "kinetic_energy": "F 76%, Y 24%", "motion": "stretches Y–F antisymmetrically"}, {"frequency_cm-1": 454, "symmetry": "A2g", "relative_intensity": null, "raman_active": false, "kinetic_energy": "F 76%, Y 23%", "motion": "stretches Y–F antisymmetrically"}, {"frequency_cm-1": 459, "symmetry": "A1u", "relative_intensity": null, "raman_active": false, "kinetic_energy": "F 98%", "motion": "stretches Y–F symmetrically"}, {"frequency_cm-1": 461, "symmetry": "A1g", "relative_intensity": null, "raman_active": true, "kinetic_energy": "F 100%", "motion": "stretches Y–F symmetrically"}]}, "structure": {"cell": {"a": 6.034, "c": 11.057}, "sites": [["Ag", "2c", "1/3", "2/3", 0.25], ["Ba", "2b", 0, 0, 0], ["Y", "2d", "2/3", "1/3", 0.25], ["F", "12i", 0.0359, 0.3664, 0.6393]], "relaxed_in": "r²SCAN", "starting_structure": "a calculated one from the Alexandria database"}, "ground_state": {"method": "r²SCAN", "program": "dft", "energy_above_hull_meV_per_atom": 131, "magnetic_order": "none"}, "notes_on_the_results": {"notes": ["The Born charges, as means over directions and each element's atoms, are 1.25 for Ag, 2.65 for Ba, 3.55 for Y and −1.24 for F. A line's dipole needn't follow from the mean Born charges, since their principal values run from −1.80 to −0.69 for F.", "The polar mode at 30 cm⁻¹ is so soft that a small error in the forces would move it far."]}, "run_times": {"this_property": ["r²SCAN DFPT Γ-point phonons, permittivity and Born charges with their ground state (18 atoms, 32 k-points, further k-points of its own for the field's response): 66 s on 16 vCPUs (Intel Xeon)."]}}